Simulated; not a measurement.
{"formula": "MgSe", "space_group": "F-43m", "property": "surface energy and band edges", "of": {"face": "(1 1 0)", "termination": "MgSe, with MgSe at 2.10 Å beneath it as cut"}, "method": {"name": "r²SCAN+rVV10 on a slab, with HSE06 for the band edges that are marked so", "program": "dft", "known_error": "In our tests on ten faces, ionisation energies were on average 0.4 eV off in HSE06 and 0.8 in r²SCAN, and up to 1.1 and 1.7 too low (MgO), and seven faces' affinities 0.3 and 0.4 eV off on average, and up to 0.9 and 1.2; the surface energy is untested."}, "notes": ["The cut breaks 8.0 Mg–Se (2.57 Å) bonds per nm², for the two new faces together.", "The slab is bare and stoichiometric. A learned potential (PET-OMat) chose its cut and starting positions, from which r²SCAN+rVV10 relaxed it, with its middle held. A reconstruction may have been missed.", "The remaining notes are on the crystal's structure and ground state.", "The gap in r²SCAN+rVV10 is typically 20 to 30% too narrow, by our tests."], "values": {"surface_energy_J_per_m2": 0.64, "ionisation_energy_eV": 6.58, "electron_affinity_eV": 3.27, "ionisation_energy_hse06_eV": 6.89, "electron_affinity_hse06_eV": 3.22, "gap_at_face_eV": 3.31, "tensile_surface_stress_averaged_over_directions_N_per_m": 0.1, "outer_atoms_move_out_from_slab_middle_A": {"Mg": -0.41, "Se": 0.14}}, "structure": {"cell": {"a": 5.928}, "sites": [["Mg", "4a", 0, 0, 0], ["Se", "4c", 0.25, 0.25, 0.25]], "relaxed_in": "r²SCAN+rVV10", "starting_structure": "a calculated one from the Open Quantum Materials Database", "slab": {"atoms": 20, "thickness_A": 21.0, "surface_cell": {"a": 4.19, "b": 5.93, "gamma": 90.0}}}, "ground_state": {"method": "r²SCAN+rVV10", "program": "dft", "energy_above_hull_meV_per_atom": 24, "magnetic_order": "none"}, "notes_on_the_results": {"notes": ["The remaining notes are on the crystal's structure and ground state.", "The crystal lies 24 meV per atom above another structure of this formula, a measured one (COD 9008673) in space group Fm-3m."]}, "run_times": {"this_property": ["The learned potential PET-OMat, first guess at the structure, which DFT may not use (2 atoms): 14 s on 4 vCPUs (Intel Xeon).", "The learned potential PET-OMat, screening and relaxations of candidate slabs, 4 runs (at most 128 atoms): from 33 s to 98 s (both of those: 1 face) on 16 vCPUs (AMD EPYC), summing to 4.2 min.", "r²SCAN+rVV10 relaxation in a fixed cell (14 atoms, 12 k-points, cell with vacuum, 4 steps): 23 s on 4 vCPUs (AMD EPYC).", "r²SCAN+rVV10 relaxation in a fixed cell, 5 runs (cell with vacuum): from 9 s (20 atoms, 9 k-points, 3 steps) to 59 s (72 atoms, 4 k-points, 4 steps) on 16 vCPUs, summing to 2.2 min.", "r²SCAN+rVV10 single point, 9 runs: from 4 s (2 atoms, 240 k-points) to 38 s (20 atoms, 20 k-points, cell with vacuum) on 4 vCPUs (AMD EPYC), summing to 2.4 min.", "r²SCAN+rVV10 single point, 11 runs: from 14 s (2 atoms, 3,744 k-points) to 3.0 min (72 atoms, 42 k-points, cell with vacuum) on 16 vCPUs (AMD EPYC), summing to 10 min.", "r²SCAN+rVV10 single point with band energies, 3 runs (cell with vacuum): from 23 s (20 atoms, 20 k-points, bands at 33 k-points) to 2.7 min (72 atoms, 6 k-points, bands at 17 k-points) on 16 vCPUs (AMD EPYC), summing to 3.7 min.", "r²SCAN+rVV10 single point with band energies (2 atoms, 5×5×5 k-mesh, bands at 1 k-point): 3 s on 4 vCPUs (AMD EPYC).", "HSE06 single point with band energies (2 atoms, 5×5×5 k-mesh, bands at 2 k-points): 8 s on 16 vCPUs (Intel Xeon).", "HSE06 single point, 2 runs (9 k-points, cell with vacuum): 62 s (14 atoms) and 3.4 min (20 atoms) on 16 vCPUs (AMD EPYC).", "HSE06 single point (52 atoms, 4 k-points, cell with vacuum): 26 min on 32 vCPUs (AMD EPYC).", "Together these used 21 vCPU-hours.", "These runs were for 5 cuts of its faces together."]}}